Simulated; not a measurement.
{"formula": "MgMo2O5", "space_group": "Cmcm", "property": "surface energy and band edges", "of": {"face": "(0 0 1)", "termination": "O, with Mo at 0.08 Å beneath it as cut"}, "method": {"name": "r²SCAN+U (U = 2.7 eV on Mo) on a slab, with HSE06 for the band edges that are marked so", "program": "dft", "known_error": "Magnets with a gap are untested, and on ten faces of other crystals ionisation energies were on average 0.8 eV too low in r²SCAN and 0.4 eV off in HSE06, and up to 1.7 and 1.1 too low. No slab in those tests had a U."}, "notes": ["The slab was started in the crystal's magnetic order, and no other was tried at the face.", "The band edges are the crystal's own, and leave out the face's states in the gap.", "The moments are sizes, for each element's outermost atoms, however deep those lie. Each is within a sphere whose radius is about 0.4 of its atom's shortest bond, so a change in that bond at the face changes the value by that alone.", "The cut breaks 20.5 Mo–O (2.11 to 2.26 Å) bonds per nm², for the two new faces together.", "In the slab's middle, the orbitals that have a U started from the crystal's own filling. Near its faces they went on from a thinner slab's, which had started from that too. The free atoms were slightly shaken. The outer ions' other fillings weren't searched, and one may lie lower.", "The slab is bare and stoichiometric. A learned potential (PET-OMat) chose its cut and starting positions, from which r²SCAN+U relaxed it, with its middle held. A reconstruction may have been missed.", "The remaining notes are on the crystal's structure and ground state.", "The gap in r²SCAN+U may be too narrow, but a U on Mo or W can also open a gap in a crystal that is really a metal.", "r²SCAN+U can choose the wrong magnetic order, or give one to a crystal that really has none."], "caution": "Some of these results are doubtful; see the notes after them.", "values": {"surface_energy_J_per_m2": 1.01, "ionisation_energy_eV": 5.64, "electron_affinity_eV": 3.96, "ionisation_energy_hse06_eV": 5.57, "electron_affinity_hse06_eV": 3.68, "gap_at_face_eV": 1.55, "filled_surface_states_above_valence_top_eV": 0.13, "tensile_surface_stress_averaged_over_directions_N_per_m": 0.1, "outer_atoms_move_out_from_slab_middle_A": {"O": -0.32}, "moment_within_spheres_of_topmost_atoms_μB": {"Mo": 0.78}, "their_moment_within_spheres_in_the_crystal_μB": {"Mo": 1.01}}, "structure": {"cell": {"a": 3.812, "b": 10.216, "c": 10.335}, "sites": [["Mg", "4c", 0, 0.1883, 0.25], ["Mo", "8f", 0, 0.1332, 0.5689], ["O", "4c", 0, 0.7693, 0.25], ["O", "8f", 0, 0.0448, 0.1152], ["O", "8f", 0, 0.3113, 0.0607]], "relaxed_in": "r²SCAN+U (U = 2.7 eV on Mo)", "starting_structure": "a calculated one from the Alexandria database", "slab": {"atoms": 96, "thickness_A": 31.0, "surface_cell": {"a": 5.45, "b": 7.62, "gamma": 69.5}}}, "ground_state": {"method": "r²SCAN+U", "program": "dft", "energy_above_hull_meV_per_atom": 95, "magnetic_order": "antiferromagnetic"}, "notes_on_the_results": {"notes": ["In HSE06 the crystal and the slab may have their open shells in different states, so its band edges are less sure.", "The remaining notes are on the crystal's structure and ground state.", "A U works against bonds between atoms of Mo or W, and favours moments in their place. In this crystal, atoms of Mo or W have moments, and their polyhedra share edges or faces. Not all such neighbours really bond. But if these do, their moments, their couplings and the gap may be false, and a form with shorter bonds may be more stable. An oxide may also seem much more stable than it is: of 36 with such moments, the U lowered the energy above the hull in 28, and by over 100 meV per atom in 11."]}, "run_times": {"this_property": ["The learned potential PET-OMat, first guess at the structure, which DFT may not use (32 atoms): 11 s on 4 vCPUs (AMD EPYC).", "The learned potential PET-OMat, screening and relaxations of candidate slabs, 5 runs: from 9 s (at most 96 atoms) to 12 min (at most 200 atoms, 7 faces) on 16 vCPUs (AMD EPYC), summing to 24 min.", "r²SCAN+U relaxation in a fixed cell, 11 runs (spin-polarised): from 40 s (32 atoms, 26 k-points, 6 steps) to 17 min (288 atoms, 2 k-points, cell with vacuum, 7 steps) on 16 vCPUs (AMD EPYC), summing to 69 min.", "r²SCAN+U single point, 15 runs (spin-polarised): from 15 s (32 atoms, 36 k-points) to 6.0 min (288 atoms, 2 k-points, cell with vacuum) on 16 vCPUs (AMD EPYC), summing to 27 min.", "r²SCAN+U single point with band energies, 5 runs (spin-polarised): from 11 s (32 atoms, 24 k-points, bands at 1 k-point) to 25 min (288 atoms, 2 k-points, bands at 10 k-points, cell with vacuum) on 16 vCPUs (AMD EPYC), summing to 56 min.", "HSE06 single point with band energies, 2 runs (32 atoms, 24 k-points, bands at 3 k-points, spin-polarised): 63 s to 1.8 min each on 16 vCPUs (AMD EPYC).", "PBEsol+U single point, 2 runs (32 atoms, 6 k-points, spin-polarised): 10 to 12 s each on 4 vCPUs (AMD EPYC).", "PBEsol+U search for the lowest filling of the orbitals (32 atoms, 6 k-points, spin-polarised, light settings): 66 s on 4 vCPUs (AMD EPYC).", "HSE06 single point, unfinished (64 atoms, 6 k-points, spin-polarised, cell with vacuum): 10 h on 16 vCPUs (AMD EPYC).", "HSE06 single point, out of memory, 2 runs (192 atoms, 2 k-points, spin-polarised, cell with vacuum): 31 to 38 s each on 16 vCPUs (AMD EPYC).", "HSE06 single point (64 atoms, 6 k-points, spin-polarised, cell with vacuum): 61 min on 16 vCPUs (AMD EPYC).", "Together these used 224 vCPU-hours.", "These runs were for 4 cuts of its faces together."]}}